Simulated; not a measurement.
{"formula": "NdTm3S6", "space_group": "P2_1/m", "property": "band gap", "method": {"name": "HSE06, without phonons or spin–orbit coupling", "program": "our DFT code", "known_error": "In our tests on six semiconductors with 4f electrons in the core, HSE06's gap was narrower than the measured one, mostly an edge of absorption, by 0.35 eV on average and by up to 0.6."}, "notes": ["Real 4f levels can lie within the gap, and absorb light below it.", "The remaining notes are on the crystal's structure and ground state.", "Nd and Tm are calculated as trivalent, with their 4f electrons held in the core, so those moments and levels are left out. Their PAW files are pslibrary's, regenerated with an added f projector that was set by agreement with VASP.", "Tm's empty 4f level may really lie below the conduction band, and narrow the gap."], "structure": {"cell": {"a": 10.956, "b": 3.937, "c": 11.219, "beta": 108.9}, "sites": [["Nd", "2e", 0.0495, 0.25, 0.1957], ["Tm", "2e", 0.1614, 0.25, 0.5871], ["Tm", "2e", 0.4419, 0.25, 0.333], ["Tm", "2e", 0.6798, 0.25, 0.0017], ["S", "2e", 0.1193, 0.25, 0.9637], ["S", "2e", 0.394, 0.25, 0.558], ["S", "2e", 0.4775, 0.25, 0.1118], ["S", "2e", 0.7332, 0.25, 0.7714], ["S", "2e", 0.8019, 0.25, 0.2513], ["S", "2e", 0.9183, 0.25, 0.5925]], "relaxed_in": "r²SCAN", "starting_structure": "a calculated one from the Materials Project"}, "values": {"band_gap_eV": 1.79, "gap_type": "direct", "valence_top_at": "Γ", "conduction_bottom_at": "Γ", "least_direct_gap_eV": 1.79}, "ground_state": {"method": "r²SCAN", "program": "our DFT code", "energy_above_hull_meV_per_atom": 0, "band_gap_eV": 1.32, "magnetic_order_without_4f_moments": "none"}, "run_times": {"this_property": ["Our DFT code, HSE06 single point with band energies (20 atoms, 48 k-points, bands at 2 k-points): 4.2 min on 32 vCPUs (AMD EPYC)."]}}